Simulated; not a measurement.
{"formula": "YPd2In3", "space_group": "Immm", "property": "plasma frequency and Fermi velocity", "method": {"name": "r²SCAN", "program": "The DFT code and BoltzTraP2 26.3.1", "known_error": "In our tests on 28 metals, its plasma frequencies missed the measured ones by 13% in the median and were mostly too high, most of all in the magnets Fe and FeSn, at 1.7 and 2.6 times the measured."}, "notes": ["BoltzTraP2 interpolated the bands from 967 irreducible k-points. The sums over the Fermi surface are at 300 K, without spin–orbit coupling. The plasma frequency is Drude's, unscreened. All electrons are taken to have one mean free path λ, which isn't calculated. Correlations that make electrons heavier are left out."], "structure": {"cell": {"a": 4.044, "b": 9.001, "c": 14.186}, "sites": [["Y", "4i", 0, 0, 0.3735], ["Pd", "4g", 0, 0.3484, 0], ["Pd", "4j", 0.5, 0, 0.2064], ["In", "4h", 0, 0.3459, 0.5], ["In", "8l", 0, 0.2055, 0.1728]], "relaxed_in": "r²SCAN", "starting_structure": "a calculated one from the Alexandria database"}, "values": {"plasma_frequency_eV": 4.41, "rms_fermi_velocity_1e5_m_per_s": 5.86, "resistivity_times_mean_free_path_1e-16_ohm_m2": 16.1, "lowest_plasma_frequency_eV": 3.4, "highest_plasma_frequency_eV": 5.7, "resistivity_times_mean_free_path_along_best_axis_1e-16_ohm_m2": 9.8, "resistivity_times_mean_free_path_along_worst_axis_1e-16_ohm_m2": 24.0}, "ground_state": {"method": "r²SCAN", "program": "dft", "energy_above_hull_meV_per_atom": 64, "magnetic_order": "none"}, "notes_on_the_results": {"notes": ["The plasma frequency is 5.70 eV along a, 3.76 along c and 3.40 along b, with a root mean square of 4.41. On their own k-mesh, these sums have 0.46 states per eV and atom at the Fermi level.", "The resistivity times λ is 9.80 × 10⁻¹⁶ Ω m² along a, 23.3 along c and 24.0 along b, with a harmonic mean of 16.1."]}, "run_times": {"this_property": ["r²SCAN single point with band energies, 7 runs (12 atoms, 216 k-points): from 7 s (bands at 60 k-points) to 1.8 min (bands at 967 k-points) on 16 vCPUs, summing to 3.8 min.", "BoltzTraP2, band interpolation and Boltzmann transport, 4 runs (12 atoms, 8 bands): from 8 s (60 irreducible k-points) to 13 s (967 irreducible k-points) on 4 vCPUs (AMD EPYC), summing to 38 s.", "Together these used 63 vCPU-minutes."]}}